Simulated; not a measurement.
{"formula": "CrTeSe4", "space_group": "P2/m", "property": "magnetocrystalline anisotropy and orbital moments", "method": {"name": "r²SCAN with spin–orbit coupling, in the projected form, by second variation, summed by tetrahedra", "program": "dft", "known_error": "On 20 ferromagnetic metals in our tests, given their measured structures and orders, it had the measured easy direction for 16 and the anisotropy constant within a factor of two for 10, but another order can reverse its sign. r²SCAN has no unique form for spins that can tilt. On 60 random magnets with small cells, in the DFT code but with smearing, older PAW data and coarser k-meshes, the spin–orbit part in its multicollinear form, which we trust less, differed from the projected form's by a median of 21%, and had the other sign for 6. In the projected form, second variation came within 10% of self-consistent runs for 56 of the 58 of those that had both."}, "notes": ["The anisotropy is for 0 K, and includes the dipolar energy. We haven't tested the orbital moments against measurements.", "An element's sites are numbered as they come in the structure.", "The remaining notes are on the crystal's structure and ground state.", "Without a U, r²SCAN+rVV10 can turn an insulating sulfide or selenide with moments into a metal, as r²SCAN did GaV₄S₈ in our tests, though most such metals had no gap in HSE06 either.", "r²SCAN+rVV10 can give a metal moments that are too large, or that the real one lacks, and can choose the wrong order."], "caution": "The crystal's structure or ground state is in some doubt; see the notes after the results.", "values": {"anisotropy_constant_MJ_per_m3": 0.67, "anisotropy_energy_meV_per_magnetic_atom": 0.6, "easy_axis": "[101]", "hard_axis": "b", "direction_is_clear_of_the_k_point_error": true, "spin_magnetisation_T": 0.18, "orbital_moments_μB": {"spins along [101]": {"Cr": 0.001, "Se1": 0.005, "Se2": 0.009}, "spins along [1 0 −0.77]": {"Cr": -0.015, "Se1": 0.009, "Se2": 0.012}}}, "structure": {"cell": {"a": 5.856, "b": 3.732, "c": 6.569, "beta": 91.85}, "sites": [["Cr", "1a", 0, 0, 0], ["Te", "1f", 0, 0.5, 0.5], ["Se", "2m", 0.2635, 0, 0.3108], ["Se", "2n", 0.2446, 0.5, 0.8597]], "relaxed_in": "r²SCAN+rVV10", "starting_structure": "a calculated one from the Alexandria database"}, "ground_state": {"method": "r²SCAN+rVV10", "program": "dft", "energy_above_hull_meV_per_atom": 13, "magnetic_order": "ferromagnetic", "kind_of_order_is_decided_in_this_method": false}, "notes_on_the_results": {"notes": ["Spin–orbit coupling is added to the collinear state by second variation. In r²SCAN the spin moments within atomic spheres are Cr 2.73, Se1 −0.12, Se2 −0.17 μB.", "The easiest direction is [101]. Spins along [1 0 −0.77] cost 0.60 meV per magnetic atom more, and along b, the hardest, 0.85. The barrier between the first two is K = 0.67 MJ/m³, to within about 0.06 from the k-points and how they are summed.", "In meV per magnetic atom, the energy along [1 0 −0.77] less that along [101] is made of +0.57 from spin–orbit coupling in second variation with smearing, +0.03 from removing the smearing and +0.00 from the dipolar fields between the atoms (without a sample's shape). Half the change in each element's spin–orbit energy is Cr −0.02, Te +0.08, Se +0.47. That splits what two elements cause together equally between them, and would add up to the first part if second order were exact.", "Orbital moments are means over a site's atoms, projected on orthogonalised (Löwdin) atomic orbitals, in second variation, and positive where parallel to the atom's spin.", "The anisotropy field 2|K|/M would be 9.5 T and the hardness 5.18, but no field, magnetic hardness or energy product is given as a value where μ₀M is under 0.2 T.", "The dipolar part is summed over the spin density of the run without spin–orbit coupling. It leaves out each atom's field on itself, taking an atom to be all the points that lie nearest to it.", "In its projected form, r²SCAN sees the spin density only along the direction that is being tested, so a tilt of the spins away from that direction has no exchange field.", "The finest k-mesh has 2,400 points. The directions' energies are summed on it by tetrahedra, which have no smearing but converge more slowly with the k-mesh. The density, the spin and orbital moments and the elements' shares have a Gaussian smearing of 0.1 eV. The PAW data and the cutoff, of 528 eV, are the defaults of the DFT code.", "The remaining notes are on the crystal's structure and ground state.", "The magnetic order is undecided, since the lowest states are too close to rank with confidence."]}, "run_times": {"this_property": ["r²SCAN single point (6 atoms, 300 k-points, spin-polarised): 33 s on 4 vCPUs (Intel Xeon).", "NumPy and SciPy, dipolar sum over the spin density: 4 s on 4 vCPUs (Intel Xeon).", "r²SCAN single point with force-theorem magnetic anisotropy, continued from the converged state (6 atoms, 300 k-points, 2,400-point k-mesh for the non-self-consistent bands, spin-polarised): 4.2 min on 4 vCPUs (Intel Xeon).", "Together these used 19 vCPU-minutes."]}}